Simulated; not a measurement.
{"formula": "CdCO3", "space_group": "R-3c", "property": "band gap under pressure", "method": {"name": "r²SCAN, from cells of slightly less and more volume with the shape and atoms relaxed, at 0 K", "program": "dft", "known_error": "In our tests of r²SCAN on nine mostly stiff crystals without moments, the gap's dE/d ln V was on average 1.0 eV from the measured one and its dE/dP 7 meV per GPa, though a soft crystal's error per GPa can be many times that."}, "notes": ["The remaining notes are on the crystal's structure and ground state.", "The gap in r²SCAN is typically 20 to 30% too narrow, by our tests."], "values": {"gap_slope_with_pressure_meV_per_GPa": 58.5, "gap_slope_with_log_volume_eV": -5.83, "least_direct_gap_slope_with_log_volume_eV": -4.3, "hydrostatic_bulk_modulus_GPa": 99.8}, "measured": ["The measured bulk modulus is 97 GPa, at room temperature, by x-ray diffraction under pressure (Zhang and Reeder, American Mineralogist, 1999).", "A bulk modulus that is fitted to volumes under pressure depends on how fast the fit lets it rise with pressure, and can be off by several per cent. At room temperature it also tends to lie below its value at 0 K.", "Measured: bulk modulus 97 GPa."], "structure": {"cell": {"a": 4.944, "c": 16.296}, "sites": [["Cd", "6b", 0, 0, 0], ["C", "6a", 0, 0, 0.25], ["O", "18e", 0.2601, 0, 0.25]], "relaxed_in": "r²SCAN", "starting_structure": "a measured one from the Crystallography Open Database"}, "ground_state": {"method": "r²SCAN", "program": "dft", "energy_above_hull_meV_per_atom": 0, "band_gap_eV": 3.47, "magnetic_order": "none"}, "notes_on_the_results": {"notes": ["With 2% less and more volume (steps of 0.02 in ln V), and the shape and atoms relaxed, the pressure changes by +2.08 and −1.91 GPa, which is a bulk modulus of 99.8 GPa. Each 1% of volume changes a by 0.15% and c by 0.70%.", "The r²SCAN gap changes by +116 meV when squeezed and by −118 meV when stretched, so dE/d ln V is −5.83 eV and dE/dP is 58.5 meV per GPa.", "The least direct gap changes by +85 meV when squeezed and by −87 meV when stretched, so its dE/d ln V is −4.30 eV and its dE/dP is 43.1 meV per GPa."]}, "run_times": {"this_property": ["r²SCAN relaxation in a fixed cell, 5 runs (10 atoms, 432 k-points): from 6 s to 9 s (both of those: 3 steps) on 16 vCPUs (AMD EPYC), summing to 36 s.", "r²SCAN single point with band energies, 3 runs (10 atoms, 108 k-points, bands at 39 k-points): 7 to 9 s each on 4 vCPUs (AMD EPYC), summing to 24 s.", "Together these used 11 vCPU-minutes."]}}